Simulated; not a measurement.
{"formula": "CsPaTeO6", "space_group": "Imma", "property": "relaxed structure and formation energy", "method": {"name": "r²SCAN", "program": "dft", "known_error": "On compounds of Pa to Cm in our tests, with or without rVV10, it missed over 50 measured formation enthalpies by 0.07 to 0.08 eV per atom and 147 volumes by 2.2% on average. Its competing phases and elements may have used any of our builds. Put on one zero, their energies agreed within 0.13 meV per atom in nine of ten, but about one magnetic run in fifty ended in another state."}, "notes": ["A learned potential took the relaxation's first steps, and DFT finished it. No distortion of lower symmetry was looked for, except any that an order of spins or orbitals brings, so the crystal may be unstable against one.", "The values with spin–orbit coupling rest on a further run, with no atom moved. All the others leave it out. With Pa to Cm we haven't tested the coupling's effect on the formation energy against measurement, and it can differ much between functionals and between programs.", "The hull is built from a list of measured and predicted phases of these elements, in the same method. Most of those were relaxed by a learned potential and then loosely by DFT, which in a few left the potential's cell as it was.", "In our tests the cohesive energies of Th to Cm missed by up to 1 eV per atom.", "A label such as O1 counts that element's sites, in the structure's order.", "The formation energy is relative to bcc Cs, tetragonal Pa, trigonal Te and O₂ molecules.", "Our list of phases has no other structure of this formula, so none was compared.", "Few compounds of Pa have been made, so a missing competing phase is likelier than usual.", "Protactinium has no stable isotope, so this crystal is radioactive.", "Where empty 5f levels set the gap, that in r²SCAN can be far narrower than a hybrid functional's, and we haven't tested it against measurement.", "With spin–orbit coupling a gap in r²SCAN is usually too narrow, so it needn't be nearer the real one than the gap without."], "structure": {"cell": {"a": 7.39, "b": 7.933, "c": 10.935}, "sites": [["Cs", "4e", 0, 0.25, 0.6149], ["Pa", "4a", 0, 0, 0], ["Te", "4c", 0.25, 0.25, 0.25], ["O", "4e", 0, 0.25, 0.3083], ["O", "4e", 0, 0.25, 0.9269], ["O", "16j", 0.2044, 0.0789, 0.1312]], "relaxed_in": "r²SCAN", "before_relaxation": {"source": "a calculated one from the Alexandria database", "space_group": "Imma", "cell": {"a": 7.471, "b": 7.997, "c": 11.052}, "sites": [["Cs", "4e", 0, 0.25, 0.6176], ["Pa", "4a", 0, 0, 0], ["Te", "4c", 0.25, 0.25, 0.25], ["O", "4e", 0, 0.25, 0.312], ["O", "4e", 0, 0.25, 0.9288], ["O", "16j", 0.2023, 0.0776, 0.131]]}}, "values": {"formation_energy_eV_per_atom": -2.405, "energy_above_hull_meV_per_atom": 0, "cohesive_energy_eV_per_atom": 5.34, "band_gap_eV": 2.81, "gap_is_direct": true, "least_direct_gap_eV": 2.81, "density_g_per_cm3": 6.09, "volume_Å3_per_atom": 17.81, "magnetic_order": "none", "formation_energy_with_spin_orbit_eV_per_atom": -2.411, "band_gap_with_spin_orbit_eV": 2.71, "least_direct_gap_with_spin_orbit_eV": 2.71, "dimensions_of_bonding": 3, "is_polar": false, "nearest_neighbours_Å": {"Te–O": 1.91, "Pa–O": 2.14, "Cs–O": 3.35}, "neighbours": {"Cs": "12 O (1 at 3.35, 5 at 3.41 and 6 at 3.72 Å) [6 more O at 4.05 to 4.10 Å]", "Pa": "6 O (2 at 2.14 and 4 at 2.17 Å) [PaO₆ octahedron]", "Te": "6 O (4 at 1.91 and 2 at 1.95 Å) [TeO₆ octahedron, angles 87 to 93°]", "O1": "2 Te at 1.95 Å (142° apart) and 1 Cs at 3.35 Å", "O2": "2 Pa at 2.14 Å (136° apart) and 3 Cs (1 at 3.41 and 2 at 3.72 Å)", "O3": "1 Te at 1.91 Å, 1 Pa at 2.17 Å and 2 Cs at 3.41 and 3.72 Å"}, "shortest_distances_of_other_pairs_Å": {"Pa–Pa": 3.97}, "lowest_mixture_of_other_formulas": [{"formula": "Cs2PaTe3O12", "space_group": "R-3m", "share_of_atoms": 0.5, "formation_energy_eV_per_atom": -1.835, "structure_is_from": "Alexandria"}, {"formula": "Pa2O5", "space_group": "R-3m", "share_of_atoms": 0.292, "formation_energy_eV_per_atom": -3.848, "structure_is_from": "our own calculations"}, {"formula": "Cs2TeO4", "space_group": "Pnma", "share_of_atoms": 0.194, "formation_energy_eV_per_atom": -1.53, "structure_is_from": "the Materials Project"}, {"formula": "O2", "space_group": "C2/m", "share_of_atoms": 0.014, "formation_energy_eV_per_atom": -0.028, "structure_is_from": "the Materials Project"}], "energy_above_that_mixture_meV_per_atom": -68}, "notes_on_the_results": {"notes": ["Through its 6 O, Pa shares corners with 2 Pa (Pa–O–Pa 136°) and 4 Te. Through its 6 O, Te shares corners with 4 Pa and 2 Te (Te–O–Te 142°). That count leaves out Cs.", "The relaxed crystal is itself among the listed phases, one from Alexandria.", "No moments survive from a start with parallel spins.", "The band gap is direct, at the zone-boundary point k = (0, 0, 1). Here k is in the reciprocal axes of the conventional cell."]}, "run_times": {"relaxation_and_ground_state": ["The learned potential PET-MAD, first guess at the structure, which DFT may not use (18 atoms): 12 s on 4 vCPUs (AMD EPYC).", "r²SCAN single point, 3 runs (18 atoms): from 11 s (3×3×3 k-mesh) to 21 s (5×5×5 k-mesh) on 4 vCPUs, summing to 51 s.", "r²SCAN relaxation (18 atoms, 3×3×3 k-mesh, 7 steps): 50 s on 4 vCPUs (Intel Xeon).", "r²SCAN single point with band energies (18 atoms, 3×3×3 k-mesh, bands at 55 k-points): 5 s on 16 vCPUs (AMD EPYC).", "r²SCAN single point with band energies (18 atoms, 3×3×3 k-mesh, bands at 10 k-points): 14 s on 4 vCPUs (Intel Xeon).", "r²SCAN+SOC single point with band energies, 2 runs (18 atoms, 3×3×3 k-mesh): 7 s (bands at 9 k-points) and 9 s (with a search for the band edges over many further k-points) on 16 vCPUs (AMD EPYC).", "Together these used 14 vCPU-minutes."]}}